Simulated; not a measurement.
{"material": "Pm-3m FeCo(110) on P4/mmm TiAl(110)", "family": "joints between two conductors", "design": {"substrate": "TiAl", "film": "FeCo", "fit": 1}, "method": "One abrupt interface between two stoichiometric slabs in vacuum, at 0 K, with the film strained to the substrate. Indices are on the axes of each space group's standard setting. Each crystal was relaxed beforehand in r²SCAN+rVV10 in VASP. The learned potential PET-MAD ranked its faces and endings, and with D3 chose the arrangement, and but for magnetic metals and some other magnets set the film's thinning and inner displacements and each slab's far face, which DFT holds as they are. r²SCAN+rVV10 in our DFT code (PAW, 480 eV, dipole correction) relaxed up to 6 Å on each side of the interface, and the same atoms of each slab alone, for up to three pairs of endings. The values are those of the pair with the highest work of separation less the cost of its two cuts, which is the potential's less what the bare slabs gain in DFT.", "check_against_measurements": {"summary": "The works were compared with published values for 30 pairs. The 6 pairs of solid elements, whose values rest on estimated surface energies, were 0.27 J/m² off (root mean square), but the 24 of a metal on a carbide, nitride or boride, mostly measured as liquid drops and then raised by 28% (the median by which the solid metals' calculated surface energies exceed their liquids' measured surface tensions), were 1.3 J/m² too high on average, and their differences hardly beat predicting none (1.15 against 1.26 J/m²). The work functions of 41 faces, nearly all of elements, were 0.31 eV off, and 0.11 eV too low on average. Works between other compounds, and the distance, are unchecked. About a fifth of the library was added after this comparison: most of its magnets, ordered alloys and semimetals, every crystal of over 24 atoms, and those with Pr, Nd or a noble gas.", "properties": {"work of separation": {"bar": "missed, with an error in a change of 1.18 J/m², against a bar of 0.45 and 1.44 for predicting no change", "least_change_taken_as_resolved": "1.45 J/m²"}, "contact potential": {"bar": "missed, with an error in a change of 0.41 eV, against a bar of 0.30 and 0.82 for predicting no change", "least_change_taken_as_resolved": "0.45 eV"}}}, "warnings": ["Nothing tests how far the two crystals would react in time, or whether this interface could be grown. Other faces, endings or oxygen contents can give very different values."], "substrate": {"formula": "TiAl", "space_group": "P4/mmm", "lattice_lengths_A": [2.806, 2.806, 4.061], "face": "(110)", "cells_in_the_ending": 1, "outer_planes_before_relaxing": "TiAl, TiAl at 2.0 Å", "on_the_relaxed_bare_face": "each element's outermost atom lies at a depth of 0.0 Å for Al and 0.0 Å for Ti", "bare_work_function_eV": 4.18}, "film": {"formula": "FeCo", "space_group": "Pm-3m", "lattice_lengths_A": [2.828, 2.828, 2.828], "face": "(110)", "cells_in_the_ending": 1, "outer_planes_before_relaxing": "FeCo, FeCo at 2.0 Å", "on_the_relaxed_bare_face": "each element's outermost atom lies at a depth of 0.0 Å for Fe and 0.1 Å for Co", "note": "The lattice lengths are the unstrained crystal's, and the bare levels the strained film's.", "bare_work_function_eV": 5.13}, "fit": "3 cells of FeCo(110) on 2 of TiAl(110), with [1-10] along [1-10], in 32.2 Å² and 60 atoms; the film is strained by −0.8% and −4.3% in the plane and +2.8% along its normal", "values": {"work_of_separation_J_per_m2": 3.99, "shortest_distance_across_A": 2.39, "contact_potential_eV": 0.94}, "standard_errors": {}, "definitions": {"work_of_separation_J_per_m2": "The energy to part the interface into two relaxed slabs, with the film still strained.", "shortest_distance_across_A": "The shortest distance between an atom of the substrate and one of the film.", "contact_potential_eV": "The film's work function less the substrate's, on the bare faces that join."}, "search": ["the learned potential PET-MAD, with D3's dispersion, relaxed 32 placings, and has a work of separation of 4.33 J/m² for this one", "TiAl ends, before relaxing and in one cell of its face, in TiAl, TiAl at 2.0 Å", "FeCo ends, before relaxing and in one cell of its face, in FeCo, FeCo at 2.0 Å", "TiAl's (110) is (100) on the fcc-like axes that are often used for it", "the potential has no spin, and was given Cr in place of Fe and Ni in place of Co", "in the search, ferromagnetic FeCo kept its bulk's structure throughout"], "other_endings": [], "bonding": "shortest distance across 2.39 Å (Fe–Ti, the film's atom first); contacts within 1.17 times their covalent radii and 0.7 Å of both atoms' shortest: Fe–Ti 9.3 per nm² at 2.39–2.62 Å, Co–Ti 9.3 per nm² at 2.46–2.72 Å, Co–Al 6.2 per nm² at 2.52–2.53 Å, Fe–Al 6.2 per nm² at 2.54–2.55 Å", "structure": {"cell_A": [[3.969, 0.0, 0.0], [0.0, 8.123, 0.0], [0.0, 0.0, 35.84]], "symbols": "Ti Al Ti Al Ti Al Ti Al Ti Al Ti Al Ti Al Ti Al Ti Al Ti Al Ti Al Ti Al Fe Co Fe Co Fe Co Fe Co Fe Co Fe Co Fe Co Fe Co Fe Co Fe Co Fe Co Fe Co Fe Co Fe Co Fe Co Fe Co Fe Co Fe Co", "substrate_atoms": 24, "positions_from_the_learned_potential_A": [[1.98, 8.12, 6.76], [3.97, 2.03, 6.76], [0.0, 8.12, 8.73], [1.98, 2.03, 8.69], [1.98, 8.12, 10.7], [3.97, 2.03, 10.69], [0.0, 0.0, 12.64], [1.98, 2.03, 12.66], [1.99, 0.0, 14.61], [0.01, 2.03, 14.65], [0.11, 0.0, 16.73], [2.03, 2.02, 16.61], [1.98, 4.06, 6.76], [3.97, 6.09, 6.76], [0.0, 4.06, 8.73], [1.98, 6.09, 8.69], [1.98, 4.06, 10.7], [3.97, 6.09, 10.69], [0.0, 4.06, 12.64], [1.98, 6.1, 12.66], [1.98, 4.06, 14.59], [0.0, 6.09, 14.65], [3.88, 4.06, 16.72], [2.02, 6.11, 16.61], [1.15, 5.44, 29.08], [3.13, 6.8, 29.08], [3.13, 5.44, 27.03], [1.15, 6.8, 27.03], [1.15, 5.44, 24.97], [3.13, 6.8, 24.97], [3.13, 5.44, 22.92], [1.15, 6.8, 22.92], [1.15, 5.44, 20.86], [3.13, 6.8, 20.86], [3.13, 5.44, 18.81], [1.15, 6.8, 18.81], [1.15, 0.03, 29.08], [3.13, 1.38, 29.08], [3.13, 0.03, 27.03], [1.15, 1.38, 27.03], [1.15, 0.03, 24.97], [3.13, 1.38, 24.97], [3.13, 0.03, 22.92], [1.15, 1.38, 22.92], [1.15, 0.03, 20.86], [3.13, 1.38, 20.86], [3.13, 0.03, 18.81], [1.15, 1.38, 18.81], [1.15, 2.73, 29.08], [3.13, 4.09, 29.08], [3.13, 2.73, 27.03], [1.15, 4.09, 27.03], [1.15, 2.73, 24.97], [3.13, 4.09, 24.97], [3.13, 2.73, 22.92], [1.15, 4.09, 22.92], [1.15, 2.73, 20.86], [3.13, 4.09, 20.86], [3.13, 2.73, 18.81], [1.15, 4.09, 18.81]], "relaxed_positions_A": [[1.98, 8.12, 6.76], [3.97, 2.03, 6.76], [0.0, 8.12, 8.73], [1.98, 2.03, 8.69], [1.98, 8.12, 10.7], [3.97, 2.03, 10.69], [0.0, -0.0, 12.66], [1.99, 2.03, 12.69], [1.99, -0.0, 14.64], [0.01, 2.02, 14.71], [0.13, -0.0, 16.76], [1.99, 2.02, 16.66], [1.98, 4.06, 6.76], [3.97, 6.09, 6.76], [0.0, 4.06, 8.73], [1.98, 6.09, 8.69], [1.98, 4.06, 10.7], [3.97, 6.09, 10.69], [0.0, 4.06, 12.66], [1.98, 6.09, 12.69], [1.99, 4.06, 14.64], [0.0, 6.1, 14.71], [3.88, 4.06, 16.77], [1.98, 6.1, 16.66], [1.13, 5.44, 29.07], [3.11, 6.79, 29.07], [3.11, 5.44, 27.02], [1.13, 6.79, 27.02], [1.13, 5.44, 24.96], [3.11, 6.79, 24.96], [3.11, 5.44, 22.93], [1.13, 6.79, 22.93], [1.13, 5.43, 20.89], [3.1, 6.79, 20.93], [3.12, 5.47, 18.85], [1.08, 6.8, 18.91], [1.13, 0.02, 29.07], [3.11, 1.38, 29.07], [3.11, 0.02, 27.02], [1.13, 1.38, 27.02], [1.13, 0.02, 24.96], [3.11, 1.38, 24.96], [3.11, 0.02, 22.94], [1.13, 1.38, 22.93], [1.1, 0.02, 20.9], [3.1, 1.38, 20.93], [3.01, 0.02, 18.89], [1.07, 1.37, 18.91], [1.13, 2.73, 29.07], [3.11, 4.08, 29.07], [3.11, 2.73, 27.02], [1.13, 4.08, 27.02], [1.13, 2.73, 24.96], [3.11, 4.08, 24.96], [3.11, 2.73, 22.93], [1.13, 4.08, 22.93], [1.13, 2.74, 20.89], [3.12, 4.08, 20.9], [3.11, 2.7, 18.85], [1.16, 4.09, 18.88]], "largest_force_eV_per_A": 0.208}, "run_times": ["structure search with the learned potential PET-MAD and D3 (60 atoms): 85 s on 16 vCPUs (Intel Xeon).", "r²SCAN+rVV10 relaxation of a slab in our DFT code, 3 runs (24 to 60 atoms): 61 to 550 s each on 16 vCPUs (AMD EPYC, Intel Xeon).", "r²SCAN+rVV10 single point of a slab in our DFT code, 3 runs (24 to 60 atoms): 29 to 1,940 s each on 16 vCPUs (Intel Xeon)."]}